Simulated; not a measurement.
{"formula": "GdFeO3", "space_group": "Pnma", "property": "the elastic constants, and the bulk, shear and Young's moduli", "method": {"name": "small strains, starting from the crystal as relaxed in r²SCAN+rVV10", "program": "our DFT code", "run_in": "r²SCAN+rVV10", "as_run": ["Our DFT code strained the relaxed crystal, in r²SCAN+rVV10."], "in_general": "The cell is strained slightly along each independent direction, its atoms are relaxed, and the elastic constants are read from the stresses, in the ground state's own method and magnetic order. The moduli are Hill's means for a dense polycrystal at 0 K. They say how a perfect crystal gives at first, and nothing of when it yields or breaks. Our DFT code, VASP or ABINIT gives the forces and stresses, and our own scripts fit the constants to them. Outside our DFT code they also relax the atoms, and they correct VASP's stress for its cutoff."}, "notes": ["Our DFT code strained the relaxed crystal, in r²SCAN+rVV10."], "structure": {"cell": {"a": 5.602, "b": 7.632, "c": 5.316}, "sites": [["Gd", "4c", 0.0652, 0.25, 0.4831], ["Fe", "4a", 0, 0, 0], ["O", "4c", 0.4672, 0.25, 0.6022], ["O", "8d", 0.1984, 0.5529, 0.6962]], "relaxed_in": "r²SCAN+rVV10", "starting_structure": "a measured one from the Crystallography Open Database"}, "values": {"bulk_modulus_in_GPa": 196, "shear_modulus_in_GPa": 86, "Young's_modulus_in_GPa": 226}, "notes_on_the_results": {"notes": ["Elastic constants in GPa (atoms relaxed under strains of about 1%, x along a and y in the plane of a and b): C₁₁ = 294, C₁₂ = 149, C₁₃ = 151, C₂₂ = 295, C₂₃ = 136, C₃₃ = 299, C₄₄ = 92.0, C₅₅ = 78.7, C₆₆ = 116.", "A polycrystal, by Hill's mean: bulk modulus 196 GPa, shear modulus 86.3 GPa, Young's modulus 226 GPa, Poisson's ratio 0.31."]}, "run_times": {"this_calculation": ["Our DFT code, r²SCAN+rVV10 relaxation in a fixed cell for the elastic constants, 7 runs (20 atoms, 90 k-points, spin-polarised): from 2.9 min (4 steps) to 6.3 min (7 steps) on 16 vCPUs, summing to 32 min."]}}